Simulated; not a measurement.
{"formula": "Sr4BiTe2Br", "space_group": "I4/mmm", "property": "effective masses", "method": {"name": "r²SCAN+rVV10 without spin–orbit coupling or phonons, as the bare bands' conductivity masses, averaged over each edge's carriers at 300 K", "program": "The DFT code and BoltzTraP2 26.3.1", "known_error": "Without spin–orbit coupling, masses in compounds of Tl, Pb, Bi, Po or At can be far off, and in our tests on two lead chalcogenides were about four times the measured ones or more."}, "notes": ["A carrier's mass is the harmonic mean over directions.", "The distance to the next band is the least at one k-point, among the states within 0.1 eV of the edge.", "Spin–orbit coupling on its heavy atoms can change the masses markedly.", "Spin–orbit coupling splits a degenerate valence top, and can make the holes' density-of-states mass lighter.", "Coordinates of k are in the reciprocal axes of the conventional cell.", "The remaining notes are on the crystal's structure and ground state.", "Without spin–orbit coupling, the gap in r²SCAN+rVV10 of a compound of Pb, Bi or Po can be far wider than the real one, as it is in PbTe and Bi₂Te₃.", "With spin–orbit coupling a gap in r²SCAN+rVV10 is usually too narrow, so it needn't be nearer the real one than the gap without."], "values": {"electron_mass_mₑ": 0.36, "electron_masses_by_direction_mₑ": {"in the ab plane": 0.35, "along c": 0.37}, "electron_density_of_states_mass_mₑ": 0.76, "effective_density_of_conduction_states_at_300_K_per_cm3": 1.7e+19, "conduction_bottom_at": "Γ", "distance_to_the_next_conduction_band_eV": 0.0, "hole_mass_mₑ": 0.53, "hole_masses_by_direction_mₑ": {"in the ab plane": 0.46, "along c": 0.77}, "hole_density_of_states_mass_mₑ": 0.83, "effective_density_of_valence_states_at_300_K_per_cm3": 1.9e+19, "valence_top_at": "zone-boundary point k = (0, 0, 1)", "distance_to_the_next_valence_band_eV": 0.0}, "structure": {"cell": {"a": 6.631, "c": 13.382}, "sites": [["Sr", "4c", 0, 0.5, 0], ["Sr", "4e", 0, 0, 0.2432], ["Bi", "2a", 0, 0, 0], ["Te", "4d", 0, 0.5, 0.25], ["Br", "2b", 0, 0, 0.5]], "relaxed_in": "r²SCAN+rVV10", "starting_structure": "a calculated one from the Alexandria database"}, "ground_state": {"method": "r²SCAN+rVV10", "program": "dft", "energy_above_hull_meV_per_atom": 20, "magnetic_order": "none"}, "notes_on_the_results": {"notes": ["Two bands meet at the valence top, to within 5 meV."]}, "run_times": {"this_property": ["r²SCAN+rVV10 single point with band energies (8 atoms, 32 k-points, bands at 27 k-points): 14 s on 4 vCPUs (Intel Xeon).", "r²SCAN+rVV10 single point with band energies, 5 runs (8 atoms, 32 k-points): from 5 s (bands at 86 k-points) to 22 s (bands at 320 k-points) on 16 vCPUs, summing to 60 s.", "BoltzTraP2, band interpolation and Boltzmann transport (8 atoms, 6 bands, 461 irreducible k-points): 13 s on 4 vCPUs (Intel Xeon).", "Together these used 18 vCPU-minutes."]}}